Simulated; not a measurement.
{"formula": "Pd6Au5Bi", "space_group": "Immm", "property": "orbital make-up of the electronic states", "method": {"name": "r²SCAN, with Löwdin's projections of the states", "program": "our DFT code", "known_error": "In our tests on 61 crystals, our DFT code and VASP agreed within 0.05 eV on a centre and 1 point on a share nine times in ten, but another choice of orbitals often changes a share by 10 to 60% of itself, and typically moves a centre by 0.1 eV, or by 0.3 for an early metal's d and 0.7 for a metal's p."}, "notes": ["Our DFT code projects the states on free atoms' orbitals, made orthogonal by Löwdin's method, and our own script averages over energy, so counts and shares are approximate.", "A shell's centre is the mean energy of the middle 80% of its filled states, over all its element's atoms, and its marks are the means around their 10% and 90% points. Its count includes its share of the bonds, so a formally empty shell has one too.", "Energies are from the Fermi level, and states are counted down to −12 eV, or −17 for Bi 6s and Bi 6p. A shell may have gaps between its marks, so its centre is a mean and needn't be a level. Weight in a distant band can pull a mark far out, and the centre too.", "Densities of states are of both spins, and are converged to about 5%, except beside narrow peaks and in dips. Those at the Fermi level are averaged over about 0.1 eV, so beside a steep edge they take in its tail.", "The rest of the states lies in shells that aren't named, such as most elements' outer s, or in no orbital, as between the atoms. Most metals' empty p shells aren't projected on, so their neighbours' counts and shares take in part of that weight.", "These states are calculated without spin–orbit coupling, which would split Au 5d and Bi 6p."], "structure": {"cell": {"a": 4.261, "b": 7.467, "c": 12.658}, "sites": [["Pd", "4g", 0, 0.2532, 0], ["Pd", "8l", 0, 0.2464, 0.3353], ["Au", "2b", 0, 0.5, 0.5], ["Au", "4i", 0, 0, 0.1645], ["Au", "4j", 0.5, 0, 0.3219], ["Bi", "2c", 0.5, 0.5, 0]], "relaxed_in": "r²SCAN", "starting_structure": "a calculated one from the Alexandria database"}, "values": {"filled_shells": {"Pd 4d": {"electrons_per_atom": 9.4, "centre_eV": -2.39, "lower_mark_eV": -4.9, "upper_mark_eV": -0.9}, "Au 5d": {"electrons_per_atom": 9.7, "centre_eV": -4.0, "lower_mark_eV": -5.6, "upper_mark_eV": -1.5}, "Bi 6s": {"electrons_per_atom": 1.7, "centre_eV": -11.47, "lower_mark_eV": -12.5, "upper_mark_eV": -2.9}, "Bi 6p": {"electrons_per_atom": 3.0, "centre_eV": -4.58, "lower_mark_eV": -6.6, "upper_mark_eV": -1.2}}, "states_at_the_fermi_level_per_eV_per_atom": 0.3, "mean_states_per_eV_per_atom_in_ranges_from_the_fermi_level": {"−1.5 to 0 eV": 1.22, "−0.3 to 0 eV": 0.3, "0 to 0.3 eV": 0.28, "0 to 1.5 eV": 0.31}, "shares_at_the_fermi_level_percent": {"Pd 4d": 43, "Au 5d": 15, "Bi 6p": 11, "Bi 6s": 3, "the rest": 29}, "states_at_the_fermi_level_per_eV_per_atom_of_its_element": {"Pd 4d": 0.26, "Au 5d": 0.11, "Bi 6s": 0.11, "Bi 6p": 0.38}}, "ground_state": {"method": "r²SCAN", "program": "our DFT code", "energy_above_hull_meV_per_atom": 0, "magnetic_order": "none"}, "notes_on_the_results": {"notes": ["Within 1.5 eV of the Fermi level the density of states, per eV and atom and averaged over about 0.1 eV, is highest (2.21) at the lower end of that range. Within 1.5 eV of the Fermi level it is lowest (0.26) at +0.25 eV."]}, "run_times": {"this_property": ["Our DFT code, r²SCAN single point with density of states (12 atoms, 9×9×9 k-mesh, 16×16×16 k-mesh for the density of states): 94 s on 16 vCPUs (AMD EPYC)."]}}